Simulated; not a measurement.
{"material": "amorphous SiO₂", "defect": "W in place of Si", "method": "These results are calculated by density functional theory, in the hybrid HSE06 unless a key names another functional. The film is modelled by 6 periodic cells, with no surface, which were chosen from 12 for a low energy, a wide gap and few dangling bonds. First the learned potential PET-MAD-S 1.6 quenched them from the melt at about 80 K/ps, with springs to keep hot anions from pairing. r²SCAN then aged each by keeping whichever of over 100 local disturbances lowered it, and r²SCAN+rVV10 relaxed it to zero stress. Plain r²SCAN then relaxed its atoms once more. Each site is a random Si atom of a cell. The film only relaxes about the defect, and isn't melted or annealed with it, so an impurity that was there during growth may be bonded otherwise. Our plane-wave PAW DFT code relaxed each charge at fixed volume and spin, first in r²SCAN (500 eV) from distorted starts and from the neighbouring charges' structures, and then in HSE06 (450 eV) from the best of those, at the k-point (¼, ¼, ¼), with Γ too for the band edges. Spin–orbit coupling and zero-point motion are left out. Charged cells have Kumagai and Oba's correction, and vertical levels that of Gake et al., both in our own code, with the film's dielectric constants from perturbation theory in r²SCAN, at Γ in one to three of its cells.", "known_error": "In our tests, mostly on vacancies, H and main-group guests in oxides and nitrides, a site's thermodynamic level in HSE06 moved by 0.05 eV in VASP at the same structures (root mean square), by 0.2 in a cell four times as large, and by 0.2 with 60% more starts, which moved a mean of six sites by 0.1. Most hardly moved, and a few by 1 eV or more. Those starts moved HSE06's vertical levels by 0.4 eV, and formation energies in both HSE06 and r²SCAN by 0.2, apart from two sites in Si₃N₄. Where we compared them, HSE06's gaps of such cells lay from about 1.5 eV under measured ones (SiO₂ and AlN) to about 1 over (Nb₂O₅), so whether a level near an edge is in a real film's gap isn't settled.", "check_against_measurements": "In HSE06, eleven vertical levels in amorphous oxides were 0.9 eV from measured absorption, photoemission and detrapping energies (root mean square), which misses our bar of 0.6, though an absorption also has the attraction that these leave out. The error in a change was 1.2 eV, against 2.1 for predicting none. HSE06's thermodynamic levels in two silicate glasses failed against redox potentials in melts: under 80% of pairs were in order, and changes were worse than predicting none. A melt compensates each charge and these cells don't, and the errors follow the defect's charge, by about 1 eV for each unit.", "warnings": ["Some of these results are doubtful; see the notes after them."], "definitions": "A level is the Fermi level at which two relaxed charges are equal in energy, whatever barrier lies between them. A vertical level keeps the atoms of its first charge, and has no attraction between electron and hole. Each method's edges are its own highest filled and lowest empty levels of the same cell with nothing added. They can be tail states, and they and the film's own traps can lie on the miscoordinated atoms that a fast quench leaves. U is the level at which a charge gains an electron less that at which it loses one. It is given only at sites where every carrier is on or beside the defect, and the spin on the W changes in both steps with no bond between anions made or broken, so its mean needn't be the difference of the mean levels. A carrier counts as spread if under about half of it lies in a sphere of 15 atoms' volume. So small a cell can't hold a shallow, hydrogen-like state. A state with no unpaired electron is spin-restricted. Each method has its own state of each charge, which is the lowest that it found, except that one with a spread carrier has to be 0.7 eV lower to count, and one with a carrier trapped elsewhere 0.5 eV. Charges that weren't tried can be lower, as the film itself can trap further carriers. A bond is any contact within 0.45 Å of the covalent radii's sum that no third atom bridges at over 80°. Formation energies have the Fermi level at the method's own valence edge, and exchange atoms with bcc W and Si. They leave out what the glass itself gained, where undoing the defect shows a gain. If the W held all the change, its formal valence would be the charge plus 4. An atom's spin or share is that in its Voronoi cell.", "charges_tried": ["+2", "+1", "0", "−1"], "site": "6 of 6", "place_angstrom": [-0.22, 8.99, 2.05], "bonds_of_the_Si_that_was_there_in_r2scan": "O at 1.60, O at 1.62, O at 1.67, O at 1.67 Å", "the_host_cells_atoms_by_number_of_bonds_in_r2scan": {"O": {"2": 72}, "Si": {"4": 36}}, "structure_before_relaxing_made_from_the_r2scan_host": {"lattice_angstrom": [[11.895, -0.315, -0.535], [-0.315, 11.763, -0.245], [-0.535, -0.245, 11.568]], "positions_angstrom": {"O1": [7.01, 2.31, 7.44], "O2": [3.79, 7.68, 5.48], "O3": [6.27, 6.72, 5.61], "O4": [5.13, 6.77, 0.76], "O5": [3.93, 9.84, 2.13], "O6": [6.2, 2.15, 0.77], "O7": [4.77, 0.91, 2.58], "O8": [8.99, 0.63, 6.83], "O9": [10.83, 5.07, 5.82], "O10": [11.4, 1.51, 8.77], "O11": [4.18, 3.23, 3.4], "O12": [0.66, 2.2, 5.0], "O13": [10.05, 10.08, 6.47], "O14": [0.04, 6.63, 8.41], "O15": [2.13, 10.5, 0.28], "O16": [8.41, 5.44, 6.81], "O17": [2.08, 1.24, 6.97], "O18": [3.14, 10.77, 6.29], "O19": [2.69, 3.73, 0.5], "O20": [10.22, 3.77, 8.01], "O21": [8.09, 3.7, -0.16], "O22": [11.34, 9.87, 0.41], "O23": [8.19, 1.07, -0.55], "O24": [7.39, 6.51, 1.95], "O25": [7.14, 1.1, 5.07], "O26": [2.71, 5.65, 10.67], "O27": [1.07, 5.8, 0.58], "O28": [11.13, 7.71, 5.82], "O29": [10.66, 0.18, 4.89], "O30": [2.34, 1.82, 2.39], "O31": [4.39, 5.68, 4.0], "O32": [10.57, 6.44, 10.13], "O33": [2.72, 7.92, 7.86], "O34": [10.15, 0.17, 10.63], "O35": [3.76, 1.35, 0.21], "O36": [8.92, 3.07, 5.81], "O37": [5.31, 3.92, 5.64], "O38": [3.78, 5.61, 7.1], "O39": [8.96, 4.37, 2.26], "O40": [5.44, 11.28, 0.52], "O41": [9.53, -0.34, 1.28], "O42": [0.64, 4.11, 9.96], "O43": [2.88, 8.02, 0.55], "O44": [6.59, 4.36, 3.34], "O45": [10.07, 8.13, 8.19], "O46": [5.7, 10.63, 5.77], "O47": [10.46, 4.79, 0.2], "O48": [4.04, 7.93, 10.1], "O49": [5.84, 2.22, 9.77], "O50": [2.49, 10.02, 9.41], "O51": [0.55, 3.34, 7.46], "O52": [8.44, 6.0, 4.28], "O53": [2.68, 3.6, 5.96], "O54": [6.37, 9.0, 1.28], "O55": [4.45, 3.1, 7.88], "O56": [3.46, 1.0, 4.77], "O57": [0.42, 8.62, 10.13], "O58": [10.0, 2.28, 0.91], "O59": [5.52, 7.82, 3.32], "O60": [1.1, 1.72, 0.12], "O61": [11.25, 7.17, 1.14], "O62": [8.12, 10.59, 4.76], "O63": [6.15, 10.86, 3.13], "O64": [8.51, 7.96, 6.07], "O65": [1.36, 9.08, 2.39], "O66": [5.13, 0.51, 7.88], "O67": [4.7, 9.65, 8.07], "O68": [0.16, 11.23, 9.79], "O69": [-0.16, 0.5, 3.05], "O70": [0.94, 11.39, 4.85], "O71": [10.65, 9.41, 2.6], "O72": [1.41, 6.48, 6.14], "Si73": [6.69, 2.12, 11.11], "Si74": [2.58, 0.16, 5.86], "Si75": [11.22, 7.31, 8.96], "Si76": [2.59, 9.38, 1.37], "Si77": [11.45, 6.03, 0.0], "Si78": [4.05, 4.07, 6.67], "Si79": [5.48, 10.26, 1.8], "Si80": [9.93, 8.48, 6.62], "Si81": [5.12, 0.99, 1.01], "Si82": [1.14, 10.05, 10.3], "Si83": [6.65, 11.24, 4.6], "Si84": [9.39, 3.79, 0.82], "Si85": [8.01, 1.81, 6.27], "Si86": [10.57, 10.74, 1.59], "Si87": [7.88, 6.53, 5.71], "Si88": [9.61, 0.86, 0.18], "Si89": [4.62, 10.83, 6.95], "Si90": [1.51, 4.69, 11.2], "Si91": [9.32, 11.23, 5.64], "Si92": [5.01, 7.03, 4.63], "Si93": [6.11, 7.49, 1.82], "Si94": [2.91, 6.91, 6.63], "Si95": [7.85, 5.31, 2.94], "Si96": [2.47, 2.16, 0.8], "Si97": [-0.25, 3.35, 8.85], "Si98": [0.13, 0.71, 4.62], "Si99": [1.46, 2.62, 6.36], "Si100": [9.59, 4.33, 6.61], "Si101": [5.17, 4.27, 4.07], "Si102": [5.61, 2.02, 8.21], "Si103": [-0.3, 0.79, 10.53], "Si104": [3.52, 8.88, 8.88], "Si105": [3.64, 1.73, 3.36], "Si106": [3.45, 6.96, 11.27], "Si107": [-0.07, 6.61, 6.78], "W108": [-0.22, 8.99, 2.05]}}, "gap_in_hse06_ev": 7.48, "gap_in_r2scan_ev": 6.37, "levels": [{"charges": "+2/+1", "above_valence_edge_in_hse06_ev": 2.06, "below_conduction_edge_in_hse06_ev": 5.42, "above_valence_edge_in_r2scan_ev": 1.33}, {"charges": "+1/0", "above_valence_edge_in_hse06_ev": 3.48, "below_conduction_edge_in_hse06_ev": 4.0, "above_valence_edge_in_r2scan_ev": 2.74}, {"charges": "0/−1", "above_valence_edge_in_hse06_ev": 5.95, "below_conduction_edge_in_hse06_ev": 1.53, "above_valence_edge_in_r2scan_ev": 4.99}], "vertical_levels": [{"from_charge": "+2", "to_charge": "+1", "above_valence_edge_in_hse06_ev": 4.55, "below_conduction_edge_in_hse06_ev": 2.93}, {"from_charge": "+1", "to_charge": "+2", "above_valence_edge_in_hse06_ev": -0.49, "below_conduction_edge_in_hse06_ev": 7.98, "notes_on_hse06": ["Here it lies within the valence band."]}, {"from_charge": "+1", "to_charge": "0", "above_valence_edge_in_hse06_ev": 4.78, "below_conduction_edge_in_hse06_ev": 2.7}, {"from_charge": "0", "to_charge": "+1", "above_valence_edge_in_hse06_ev": 2.21, "below_conduction_edge_in_hse06_ev": 5.28}, {"from_charge": "0", "to_charge": "−1", "above_valence_edge_in_hse06_ev": 7.34, "below_conduction_edge_in_hse06_ev": 0.14}, {"from_charge": "−1", "to_charge": "0", "above_valence_edge_in_hse06_ev": 3.93, "below_conduction_edge_in_hse06_ev": 3.55}], "u_by_charge_in_hse06_ev": {"+1": 1.42, "0": 2.47}, "states_in_hse06": [{"charge": "+2", "unpaired_electrons": 0, "lowest_of_the_charges_tried_at_fermi_levels": "below 2.06 eV", "formation_energy_in_r2scan_ev": 0.26, "correction_included_in_hse06_ev": 1.86, "bonds_of_the_added_W": "O at 1.66, O at 1.80, O at 1.80, O at 1.85 Å", "unpaired_electrons_tried_in_either_method": [0], "starts": {"HSE06": 1, "r²SCAN": 7}, "largest_force_ev_per_angstrom": 0.015, "relaxed_positions_of_atoms_that_moved_over_0.15_angstrom": {"O1": [7.12, 2.19, 7.43], "O8": [9.2, 0.66, 6.61], "O10": [11.13, 1.53, 9.03], "O12": [0.61, 2.2, 5.19], "O13": [10.18, 10.06, 6.24], "O22": [11.19, 9.38, 0.04], "O23": [8.2, 1.0, -0.38], "O29": [10.58, -0.05, 4.4], "O34": [10.15, 0.0, 10.97], "O39": [9.02, 4.5, 2.19], "O41": [9.36, -0.13, 1.71], "O47": [10.39, 4.68, -0.04], "O49": [5.93, 2.06, 9.76], "O51": [0.51, 3.14, 7.64], "O53": [2.67, 3.57, 6.14], "O61": [11.08, 6.9, 1.2], "O71": [10.31, 9.56, 2.64], "Si77": [11.38, 5.9, -0.13], "Si86": [10.12, 11.18, 2.52], "Si88": [9.59, 0.87, 0.39], "Si91": [9.31, 11.16, 5.5], "Si97": [-0.37, 3.3, 8.98], "Si98": [0.35, 0.76, 4.58], "Si99": [1.5, 2.57, 6.55], "Si103": [-0.4, 0.77, 10.72], "W108": [-0.45, 8.95, 2.04]}}, {"charge": "+1", "unpaired_electrons": 1, "carriers": "on or beside the defect", "lowest_of_the_charges_tried_at_fermi_levels": "above 2.06 eV and below 3.48 eV", "formation_energy_in_r2scan_ev": 1.59, "correction_included_in_hse06_ev": 0.6, "bonds_of_the_added_W": "O at 1.80, O at 1.80, O at 1.85, O at 1.91 Å", "atoms_with_most_spin": [{"atom": "W108", "spin": 0.79}], "unpaired_electrons_tried_in_either_method": [1], "starts": {"HSE06": 1, "r²SCAN": 10}, "largest_force_ev_per_angstrom": 0.024, "relaxed_positions_of_atoms_that_moved_over_0.15_angstrom": {"O13": [9.98, 10.06, 6.62], "O22": [11.26, 9.85, 0.63], "O29": [10.74, 0.17, 5.1], "O41": [9.38, -0.4, 1.25], "O47": [10.52, 4.55, 0.1], "O58": [9.88, 2.18, 0.97], "O61": [11.14, 6.87, 1.2], "O65": [1.57, 9.07, 2.52], "O69": [-0.37, 0.52, 3.16], "O71": [10.39, 9.48, 2.77], "Si77": [11.45, 5.81, -0.07], "Si86": [10.36, 10.77, 1.73], "W108": [-0.21, 8.79, 2.33]}}, {"charge": "0", "unpaired_electrons": 2, "carriers": "on or beside the defect", "lowest_of_the_charges_tried_at_fermi_levels": "above 3.48 eV and below 5.95 eV", "formation_energy_in_r2scan_ev": 4.33, "bonds_of_the_added_W": "O at 1.85, O at 1.90, O at 1.95, O at 1.95 Å", "atoms_with_most_spin": [{"atom": "W108", "spin": 1.58}, {"atom": "O22", "spin": 0.1, "from_the_added_atom_angstrom": 1.9, "bonds": "Si at 1.63, W at 1.95 Å"}, {"atom": "O65", "spin": 0.1, "from_the_added_atom_angstrom": 1.9, "bonds": "Si at 1.62, W at 1.90 Å"}], "other_minima": [{"uncorrected_energy_over_this_in_hse06_ev": 0.25, "unpaired_electrons": 0}], "unpaired_electrons_tried_in_either_method": [0, 2], "starts": {"HSE06": 2, "r²SCAN": 15}, "largest_force_ev_per_angstrom": 0.028, "relaxed_positions_of_atoms_that_moved_over_0.15_angstrom": {"O5": [4.06, 9.84, 2.05], "O8": [8.84, 0.61, 7.02], "O13": [9.84, 10.01, 6.8], "O19": [2.83, 3.65, 0.43], "O22": [11.43, 10.06, 0.8], "O23": [8.17, 1.09, -0.7], "O27": [1.17, 5.65, 0.65], "O28": [11.07, 7.75, 5.99], "O29": [10.8, 0.15, 5.4], "O32": [10.66, 6.4, 10.32], "O41": [9.38, -0.4, 1.17], "O45": [9.93, 7.94, 8.35], "O47": [10.56, 4.54, 0.12], "O58": [9.87, 2.17, 0.94], "O61": [11.27, 6.72, 1.41], "O65": [1.61, 9.03, 2.53], "O69": [-0.64, 0.58, 3.35], "O71": [10.17, 9.47, 2.73], "Si77": [11.53, 5.81, 0.08], "Si80": [9.81, 8.41, 6.8], "Si86": [10.32, 10.78, 1.75], "Si91": [9.27, 11.21, 5.91], "Si98": [0.0, 0.74, 4.81], "W108": [-0.27, 8.78, 2.44]}}, {"charge": "−1", "unpaired_electrons": 1, "carriers": "on or beside the defect", "lowest_of_the_charges_tried_at_fermi_levels": "above 5.95 eV", "formation_energy_in_r2scan_ev": 9.32, "correction_included_in_hse06_ev": 0.26, "bonds_of_the_added_W": "O at 1.69, O at 1.95, O at 1.99, O at 2.07, Si at 2.59 Å", "atoms_with_most_spin": [{"atom": "W108", "spin": 0.78}, {"atom": "O61", "spin": 0.1, "from_the_added_atom_angstrom": 1.9, "bonds": "Si at 1.59, W at 1.95 Å"}], "other_minima": [{"uncorrected_energy_over_this_in_hse06_ev": 0.28, "unpaired_electrons": 1}, {"uncorrected_energy_over_this_in_hse06_ev": 0.42, "unpaired_electrons": 3}], "unpaired_electrons_tried_in_either_method": [1, 3], "starts": {"HSE06": 3, "r²SCAN": 13}, "largest_force_ev_per_angstrom": 0.029, "relaxed_positions_of_atoms_that_moved_over_0.15_angstrom": {"O1": [6.89, 2.44, 7.37], "O8": [8.68, 0.57, 7.12], "O12": [0.42, 2.29, 5.26], "O13": [9.64, 9.93, 6.98], "O16": [8.29, 5.29, 6.81], "O19": [2.87, 3.67, 0.44], "O22": [11.95, 10.56, 1.35], "O27": [1.24, 5.67, 0.82], "O28": [11.01, 7.74, 6.06], "O29": [10.84, 0.12, 5.83], "O32": [10.82, 6.38, 10.38], "O35": [3.92, 1.31, 0.19], "O36": [9.0, 2.95, 5.92], "O40": [5.6, 11.3, 0.59], "O41": [9.64, -0.4, 1.15], "O42": [0.59, 4.14, 10.13], "O45": [9.87, 7.79, 8.41], "O47": [10.6, 4.78, 0.39], "O51": [0.69, 3.51, 7.62], "O57": [0.33, 8.71, 10.01], "O60": [1.25, 1.73, -0.01], "O61": [11.51, 7.08, 1.42], "O62": [8.2, 10.66, 4.89], "O64": [8.38, 7.81, 6.18], "O65": [1.11, 8.76, 4.14], "O68": [0.22, 11.26, 9.65], "O69": [-1.02, 0.58, 3.79], "O70": [0.83, 11.51, 4.91], "O71": [10.23, 9.32, 2.52], "Si75": [11.22, 7.21, 9.08], "Si77": [11.65, 6.0, 0.27], "Si80": [9.73, 8.33, 6.89], "Si86": [10.45, 10.8, 1.94], "Si87": [7.78, 6.4, 5.72], "Si91": [9.18, 11.17, 6.08], "Si96": [2.6, 2.1, 0.72], "Si98": [-0.14, 0.76, 5.1], "W108": [0.3, 9.07, 2.69]}}], "notes_on_the_results": {"warnings": ["HSE06 often shares a hole between two O in silica, as at five of our six sites of Al there, where spin resonance finds it on one."]}}